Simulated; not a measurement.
{"formula": "CsDyMnCl6", "space_group": "P312", "property": "orbital make-up of the electronic states", "method": {"name": "r²SCAN+U+rVV10 (U = 1.7 eV on Mn), with Löwdin's projections of the states", "program": "our DFT code", "known_error": "In our tests on eleven compounds of Cr to Ni, VASP's U, which acts on other orbitals than our DFT code's, gave the d states 1 to 9 points more of the valence edge, in one made the lowest empty state another band's, and moved the d states' centre up by up to 0.4 eV and the anion's p down by up to 0.6 in the five where those were compared, while another choice of orbitals often changes a share by 10 to 60% of itself."}, "notes": ["Our DFT code projects the states on free atoms' orbitals, made orthogonal by Löwdin's method, and our own script averages over energy, so counts and shares are approximate.", "A shell's centre is the mean energy of the middle 80% of its filled states, over all its element's atoms, and its marks are the means around their 10% and 90% points. Its count includes its share of the bonds, so a formally empty shell has one too.", "Energies are from the valence-band top, and states are counted down to −12 eV, or −17 for Cs 5p, Dy 5d and Cl 3p. A shell may have gaps between its marks, so its centre is a mean and needn't be a level. Weight in a distant band can pull a mark far out, and the centre too.", "The U lowers the filled states of the shell that it acts on and raises the empty ones, so these figures depend on its size.", "The shares of the highest filled and the lowest empty state are means over any states that are degenerate with them. Those within 0.3 eV can differ, since a flatter band nearby can outweigh that state.", "The rest of the states lies in shells that aren't named, such as most elements' outer s, or in no orbital, as between the atoms. Most metals' empty p shells aren't projected on, so their neighbours' counts and shares take in part of that weight.", "The empty d shell of Cs isn't projected on, so the other atoms' shares take in part of that weight.", "The d shell of Dy is wide enough to take in part of the neighbours' states, so its weight in the filled states can be too high.", "These states are calculated without spin–orbit coupling, which would split Cs 5p.", "The remaining notes are on the crystal's structure and ground state.", "Dy is calculated as trivalent, with its 4f electrons held in the core, so their moment and levels are left out. Its PAW file is pslibrary's, regenerated with an added f projector that was set by agreement with VASP.", "In our tests on five chlorides and bromides, the gap in r²SCAN with a U was up to 1.5 eV too narrow.", "r²SCAN+U+rVV10 can choose the wrong magnetic order, or give one to a crystal that really has none."], "caution": "The crystal's structure or ground state is in some doubt; see the notes after the results.", "structure": {"cell": {"a": 6.726, "c": 7.639}, "sites": [["Cs", "1a", 0, 0, 0], ["Dy", "1d", "1/3", "2/3", 0.5], ["Mn", "1f", "2/3", "1/3", 0.5], ["Cl", "6l", 0.3791, 0.0099, 0.3047]], "relaxed_in": "r²SCAN+U+rVV10 (U = 1.7 eV on Mn)", "starting_structure": "a calculated one from the Alexandria database"}, "values": {"filled_shells": {"Cs 5p": {"electrons_per_atom": 6.0, "centre_eV": -6.51, "lower_mark_eV": -6.6, "upper_mark_eV": -6.2}, "Dy 5d": {"electrons_per_atom": 1.7, "centre_eV": null, "lower_mark_eV": null, "upper_mark_eV": -1.6}, "Mn 3d": {"electrons_per_atom": 5.2, "centre_eV": -2.53, "lower_mark_eV": -3.6, "upper_mark_eV": -0.4}, "Cl 3p": {"electrons_per_atom": 5.6, "centre_eV": -2.0, "lower_mark_eV": -3.3, "upper_mark_eV": -1.1}}, "shares_within_0.3_eV_of_the_valence_band_top_percent": {"Cl 3p": 62, "Mn 3d": 35, "Dy 5d": 1, "the rest": 2}, "shares_within_0.3_eV_of_the_conduction_band_bottom_percent": {"Mn 3d": 48, "Dy 5d": 37, "Cl 3p": 5, "the rest": 10}, "shares_of_the_highest_filled_state_percent": {"Cl 3p": 64, "Mn 3d": 34, "the rest": 2}, "shares_of_the_lowest_empty_state_percent": {"Mn 3d": 44, "Dy 5d": 41, "Cl 3p": 6, "the rest": 9}, "other_spins_edge_below_the_valence_band_top_eV": 1.05, "other_spins_edge_above_the_conduction_band_bottom_eV": 0.06, "top_and_bottom_have_opposite_spins": true}, "ground_state": {"method": "r²SCAN+U+rVV10", "program": "our DFT code", "energy_above_hull_meV_per_atom": 45, "magnetic_order_without_4f_moments": "ferromagnetic", "kind_of_order_is_decided_in_this_method": false}, "notes_on_the_results": {"notes": ["Part of Dy 5d lies far down, among the s bands, which pull its lower mark down to −14.2 eV, and can pull its centre too, which comes out at −4.24 eV, so neither is given as a value.", "The highest energy at which Cs 5p holds most of the states is −6.46 eV, and the next band begins 2.50 eV above that.", "The remaining notes are on the crystal's structure and ground state.", "The magnetic order is undecided, since the lowest states are too close to rank with confidence.", "The gap depends on the order: in r²SCAN+U+rVV10 and on the same k-points, another state, with opposed spins and no net moment, has a gap that is 0.07 eV wider."]}, "run_times": {"this_property": ["Our DFT code, r²SCAN+U+rVV10 single point with density of states (9 atoms, 100 k-points, 800-point k-mesh for the density of states, spin-polarised): 36 s on 16 vCPUs (AMD EPYC)."]}}